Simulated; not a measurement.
{"formula": "Ni3Pt", "space_group": "Pm-3m", "property": "dilute substitutional solute", "of": {"solute": "Sn"}, "method": {"name": "r²SCAN supercell, relaxed in a fixed cell and corrected for its strain", "program": "dft", "known_error": "In pure non-magnetic metals, plain r²SCAN missed 22 measured heats of solution by 0.13 eV on average and up to 0.5, 32 changes of volume by 0.6 Å³ and up to 3.8, with transition metals' the worst, and 18 bindings with a vacancy by 0.07 eV and up to 0.2, and all three heats at saturation were 0.3 to 0.7 eV too high; no compound was checked; no magnet was checked in this functional."}, "notes": ["One atom of Sn took the place of one of Pt or Ni in a ferromagnetic supercell of 64 atoms that repeats every 10.2 Å, and the atoms were relaxed in the fixed cell. Each of two unlike sites was calculated.", "No site between the atoms was calculated. Each relaxation kept its starting symmetry, so a lower form with less would have been missed. Zero-point motion and the entropy of vibrations are left out.", "The values leave out spin–orbit coupling.", "The remaining notes are on the crystal's structure and ground state.", "r²SCAN can give a metal moments that are too large, or that the real one lacks, and can choose the wrong order."], "values": {"replaces": "Pt", "heat_of_solution_from_its_element_eV": -0.27, "chemical_potential_of_the_replaced_atom_for_that_heat_from_its_element_eV": -0.36, "heat_of_solution_at_saturation_eV": 0.59, "change_of_volume_Å3_per_solute_atom": 4.1}, "structure": {"cell": {"a": 3.623}, "sites": [["Ni", "3c", 0, 0.5, 0.5], ["Pt", "1a", 0, 0, 0]], "relaxed_in": "r²SCAN", "starting_structure": "a calculated one from the Materials Project"}, "ground_state": {"method": "r²SCAN", "program": "dft", "energy_above_hull_meV_per_atom": 0, "magnetic_order": "ferromagnetic"}, "notes_on_the_results": {"notes": ["Its heat of solution on Pt is −0.27 eV, counted from grey Sn (space group Fd-3m), so dissolving it gives off heat. That is for the growth of the host that favours the solute most, with a chemical potential, counted from the element at 0 K, of −0.36 eV for Pt, in equilibrium with elemental Ni. It would be −0.12 eV on Ni, in the growth that favours each. So those differences aren't site preferences. In a growth in which the host is poorest in Pt, the Sn prefers the site of Pt to that of Ni by 0.19 eV. In a growth in which the host is poorest in Ni, the Sn prefers the site of Pt to that of Ni by 0.00 eV. At saturation the heat on Pt is 0.59 eV, with chemical potentials, counted from the elements at 0 K, of −0.86 eV for Sn and −0.36 eV for Pt, in equilibrium with elemental Ni and solid PtSn from the Materials Project. The higher that is, the less dissolves. r²SCAN puts grey tin about 0.1 eV too low beside the metal, which raises a heat that is counted from it.", "Relaxing moves the nearest atoms: 12 Ni by 0.03 Å outwards on average. By the cell's stress and the host's bulk modulus, each atom of Sn would swell the crystal by 4.1 Å³, or 34% of a mean atom's volume. The Sn has next to no moment. It changes the crystal's net moment by −2.40 μB."]}, "run_times": {"this_property": ["Choice of a supercell: 4 s on 16 vCPUs (AMD EPYC).", "r²SCAN single point, 3 runs (4 atoms, 3,456 k-points, spin-polarised): 12 to 16 s each on 4 vCPUs (AMD EPYC), summing to 44 s.", "r²SCAN single point, 2 runs (64 atoms, 6×6×6 k-mesh, spin-polarised): 2.8 to 5.3 min each on 16 vCPUs (AMD EPYC).", "r²SCAN relaxation in a fixed cell, 4 runs (64 atoms, 3×3×3 k-mesh, spin-polarised): from 52 s (4 steps) to 1.9 min (6 steps) on 16 vCPUs (AMD EPYC), summing to 5.4 min.", "Together these used 3.6 vCPU-hours.", "Its runs, timed or not, include those on the perfect crystal, but not any shared ones behind its elements' energies and its competing phases."]}}